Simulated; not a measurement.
{"formula": "BaCa2ZnS4", "space_group": "Cmcm", "property": "electric field gradients and quadrupole couplings", "method": {"name": "r²SCAN", "program": "dft", "known_error": "In our tests on 74 crystals, 83 quadrupole couplings of various elements lay typically 10% from the measured ones, and within 25% four times in five, though small ones can be far off."}, "notes": ["The gradients are for atoms at rest. Vzz is the tensor's principal value of largest size. A coupling is the size of eQVzz/h, for the isotope's tabulated quadrupole moment Q (Stone, IAEA, INDC(NDS)-0833, 2021). A site's number counts its element's sites in the structure's order.", "The remaining notes are on the crystal's structure and ground state.", "The gap in r²SCAN is typically 20 to 30% too narrow, by our tests."], "values": {"sites": {"Ba": {"Vzz_1e21_V_per_m2": 1.05, "asymmetry": 0.44, "isotope": "137Ba", "quadrupole_coupling_size_MHz": 6.01, "highest_NQR_line_MHz": 3.1}, "Ca": {"Vzz_1e21_V_per_m2": 1.32, "asymmetry": 0.11, "isotope": "43Ca", "quadrupole_coupling_size_MHz": 1.3, "highest_NQR_line_MHz": 0.279}, "Zn": {"Vzz_1e21_V_per_m2": -2.35, "asymmetry": 0.33, "Vzz_axis": "along c", "isotope": "67Zn", "quadrupole_coupling_size_MHz": 6.93, "highest_NQR_line_MHz": 2.04}, "S1": {"Vzz_1e21_V_per_m2": 2.14, "asymmetry": 0.15, "isotope": "33S", "quadrupole_coupling_size_MHz": 3.6, "highest_NQR_line_MHz": 1.81}, "S2": {"Vzz_1e21_V_per_m2": 7.4, "asymmetry": 0.65, "isotope": "33S", "quadrupole_coupling_size_MHz": 12.4, "highest_NQR_line_MHz": 6.64}, "S3": {"Vzz_1e21_V_per_m2": 5.33, "asymmetry": 0.16, "isotope": "33S", "quadrupole_coupling_size_MHz": 8.94, "highest_NQR_line_MHz": 4.49}}}, "structure": {"cell": {"a": 4.047, "b": 13.739, "c": 13.954}, "sites": [["Ba", "4c", 0, 0.1118, 0.25], ["Ca", "8f", 0, 0.3702, 0.0508], ["Zn", "4c", 0, 0.8383, 0.25], ["S", "4a", 0, 0, 0], ["S", "4c", 0, 0.4323, 0.25], ["S", "8f", 0, 0.2634, 0.6191]], "relaxed_in": "r²SCAN", "starting_structure": "a calculated one from the Alexandria database"}, "ground_state": {"method": "r²SCAN", "program": "dft", "energy_above_hull_meV_per_atom": 27, "magnetic_order": "none"}, "run_times": {"this_property": ["r²SCAN single point with electric field gradients (16 atoms, 96 k-points): 39 s on 4 vCPUs (AMD EPYC)."]}}